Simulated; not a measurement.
{"title": "On InF₃(01-12), Si(CH₃)₄ hands one CH₃ to one In atom, and leaves with one of the surface's halogen atoms", "sort": "barrier of a ligand exchange", "process": "A model of a step in thermal atomic layer etching. Materials and reagents are varied systematically, so this pair needn't be a known or workable etch.", "equation": "F* + Si(CH₃)₄ → CH₃* + SiF(CH₃)₃", "notation": "A star marks what is bound to the surface. Each gas is the one written molecule, though some would condense or form dimers, as those of Al and Ga do strongly.", "surface": "InF₃(01-12). The reacting atom is one of the top In atoms, chosen for its low coordination. It starts with 6 F as neighbours, of which no F is terminal. Only paths that hand the ligand to that atom were searched.", "series": [{"series": "On fluorides and fluorinated surfaces, Si(CH₃)₄ hands one CH₃ to a metal atom, and leaves with one of the surface's halogen atoms", "what_changes": "the surface", "here": "InF₃(01-12)"}, {"series": "On InF₃(01-12), a reagent hands one CH₃ to one In atom, and leaves with one of the surface's halogen atoms", "what_changes": "the reagent", "here": "Si(CH₃)₄"}, {"series": "On InF₃(01-12), Si(CH₃)₃L hands one L to one In atom, and leaves with one of the surface's halogen atoms", "what_changes": "the ligand L", "here": "CH₃"}, {"series": "On InF₃(01-12), SiL₄ hands one L to one In atom, and leaves with one of the surface's halogen atoms", "what_changes": "the ligand L", "here": "CH₃"}], "method": {"slab": "The slab was cut from the crystal, at r²SCAN+rVV10's lattice, as a stoichiometric and nonpolar one whose ending the learned potential PET-MAD chose. Both its sides were relaxed in r²SCAN+rVV10 before its lowest atoms were held. As it relaxed, the face rebuilt itself, so that its top octahedra share edges in pairs, and none has a terminal F. For this record DFT relaxed all but the 24 held atoms of the slab's 96 (In₂₄F₇₂), in a periodic cell of 11.46 by 11.74 Å at 61° (1.17 nm²) that is 27.5 Å high.", "dft": "Plane-wave PAW DFT, with a cutoff of 570 eV (around which the plane waves fade out), the Γ point alone, Gaussian smearing of 0.02 eV and a dipole correction. Each gas is one molecule in a box, at the same cutoff. Structures were converged on r²SCAN+rVV10's own forces, to 0.03 eV/Å unless a doubt says otherwise, by our optimiser, in which a learned potential only chooses the next point. Each energy is then a single point with a search for lower electronic states, magnetic ones included. The values in HSE06-D3(BJ), rev-vdW-DF2, RPBE and ωB97M-V are such single points on r²SCAN+rVV10's structures, and not those methods' own minima or saddles. RPBE has no dispersion term, so can put a state that dispersion binds, as it does a large adsorbed molecule, far too high.", "search": "Paths were searched with the potential PET-MAD (PET-MAD-S 1.6, learned from r²SCAN without spin), with D3(BJ) added. From 64 choices of reacting atoms it relaxed 219 poses with the bonds half made, tried to climb from 32 of them to saddles, and drove the bonds from 20 other starts, and found 31 paths, repeats included. The choices were of these sorts: Si goes to a bridging F of the same In atom; Si goes to a bridging F that isn't bonded to that In atom. 4 of the lowest paths were then tried in DFT. The record gives one that runs downhill from the gas if there is one, and otherwise the lowest, preferring those without side reactions. Each saddle has a negative curvature in DFT, and was followed down on both sides. A lower path, or another reaction altogether, may exist. Any barrier between the gas and the path's start wasn't searched for in DFT. Where a path's products lie above its saddle, it was ranked mostly by their energy in the potential. The potential also searched for deeper bound states, from about 30 starts in which the ligand had already passed. In r²SCAN+rVV10, none had a rise to the products over 0.1 eV above the path's largest.", "zero_point_terms": "They are harmonic, from the vibrations of 20 atoms at and around the reacting bonds, with all the others held. None is given for a value whose free molecule isn't wholly among those atoms.", "warnings": "The optimiser's points go through the program's interface for dynamics, which can warn of a trajectory's energy whenever the search jumps to an unrelated structure. A real change of electronic state at a given structure shows against its single point, and is then listed as a doubt."}, "known_errors": ["This sort missed our check against the temperatures at which chlorosilanes begin to exchange Cl for F on fluoride powders, which tests only an order. Over 14 cases, the path's highest point over the free reagent in r²SCAN+rVV10 put 16 of 22 like pairs (73%) in the measured order, where the mark was 75% and chance gives 50%. No other reagent or sort of surface was tested. Si(CH₃)₄, which doesn't react, lay above SiCl₄ on 5 of the 5 fluorides that have both values, where the mark was 5 of 6. No single step's measured barrier was found.", "A search with twice the effort and another seed led DFT to a highest saddle or a product over 0.1 eV lower in 8 of 28 repeated cases (by up to 1.19 eV), and to another sort of outcome in 3. On bare oxides alone, it found a lower one in 4 of 7. A finer k-mesh changed 14 cases' energies by 0.003 eV on average (0.4% of their mean size), and by at most 0.01.", "Molecules and crystals passed our check of the changes between like cases, against measured or tabulated enthalpies, which include the vibrations that these energies lack. r²SCAN+rVV10's mean errors, with their shares of the enthalpies' mean size, were 0.17 eV (5%) for 19 sublimations of halides, 0.10 eV (9%) for 13 gaseous dimers and adducts, 0.31 eV (33%) for 9 gas reactions that each exchange two to four F for Cl (half of it from InF₃ alone) and 0.33 eV (35%) for 4 reactions that form gaseous acetylacetonates. In the first two groups its values mostly lie above the enthalpies. On r²SCAN+rVV10's structures the four shares were 4, 8, 50 and 52% in HSE06-D3(BJ); 11, 10, 39 and 46% in rev-vdW-DF2; 43, 42, 41 and 53% in RPBE; 4, 5, 35 and 24% in ωB97M-V.", "Energies are electronic ones, extrapolated to no smearing, with no zero-point, thermal or entropy terms and no spin–orbit coupling. They hold for this slab and coverage, and the slab's size wasn't varied for this case."], "doubts": ["Some of these results are doubtful; see the notes after them."], "reacting_bonds": {"site_and_mechanism": "Si goes to a bridging F of the same In atom", "bonds_to_form": ["C98–In22", "Si97–F91"], "bonds_to_break": ["Si97–C98"], "bonds_free_to_break_or_stay": ["F91–In22", "F91–In24"]}, "outcome": "Two saddles were found on the path. The step's largest rise is from the path's end to the products apart.", "values": [{"quantity": "barrier", "definition": "The energy of saddle 2 less that of the path's start. It's the path's largest rise from a minimum to a later saddle.", "eV": {"r²SCAN+rVV10": 0.87, "HSE06-D3(BJ)": 0.89, "rev-vdW-DF2": 0.75, "RPBE": 1.03, "ωB97M-V": 0.89}, "agreement": "The slab's 4 methods with dispersion span 0.14 eV, or 16% of r²SCAN+rVV10's value.", "zero_point_term_to_add_eV": {"r²SCAN+rVV10": -0.02}}, {"quantity": "saddle's energy from the gas", "definition": "The energy of saddle 2 less that of the reactants apart. It's negative where the saddle lies below the gas's level.", "eV": {"r²SCAN+rVV10": 0.43, "HSE06-D3(BJ)": 0.45, "rev-vdW-DF2": 0.42, "RPBE": 1.32, "ωB97M-V": 0.48}, "agreement": "The slab's 4 methods with dispersion agree on the sign, and span 0.06 eV, or 14% of r²SCAN+rVV10's value. RPBE, without dispersion, has the same sign as r²SCAN+rVV10."}, {"quantity": "reverse barrier", "definition": "The energy of saddle 2 less that of the path's end. It's the largest such rise on the way back from the path's end.", "eV": {"r²SCAN+rVV10": 1.49, "HSE06-D3(BJ)": 1.53, "rev-vdW-DF2": 1.51, "RPBE": 1.53, "ωB97M-V": 1.54}, "agreement": "The slab's 4 methods with dispersion span 0.05 eV, or 3% of r²SCAN+rVV10's value.", "zero_point_term_to_add_eV": {"r²SCAN+rVV10": -0.01}}, {"quantity": "largest rise", "definition": "Each method's own largest rise from one state to a later one, between the reactants and the products, among the states that it calculated. In r²SCAN+rVV10 it's from the path's end to the products apart.", "eV": {"r²SCAN+rVV10": 1.05, "HSE06-D3(BJ)": 0.98, "rev-vdW-DF2": 0.85, "RPBE": 1.32, "ωB97M-V": 1.03}, "agreement": "The slab's 4 methods with dispersion span 0.20 eV, or 19% of r²SCAN+rVV10's value."}, {"quantity": "adsorption energy", "definition": "The energy of the path's start less that of the reactants apart. It's negative where the gas binds, before it reacts. Only places near the reacting sites were searched.", "eV": {"r²SCAN+rVV10": -0.44, "HSE06-D3(BJ)": -0.43, "rev-vdW-DF2": -0.33, "RPBE": 0.29, "ωB97M-V": -0.41}, "agreement": "The slab's 4 methods with dispersion agree on the sign, and span 0.11 eV, or 25% of r²SCAN+rVV10's value. RPBE, without dispersion, has the opposite sign to r²SCAN+rVV10."}, {"quantity": "reaction energy", "definition": "The energy of the products apart less that of the reactants apart. It's negative where the step releases energy. The surface after was relaxed from this path's end, and may not be in its lowest form.", "eV": {"r²SCAN+rVV10": -0.01, "HSE06-D3(BJ)": -0.09, "rev-vdW-DF2": -0.24, "RPBE": -0.17, "ωB97M-V": -0.03}, "agreement": "The slab's 4 methods with dispersion agree on the sign, and span 0.23 eV."}, {"quantity": "reaction energy before anything leaves", "definition": "The energy of the path's end less that of the reactants apart.", "eV": {"r²SCAN+rVV10": -1.05, "HSE06-D3(BJ)": -1.07, "rev-vdW-DF2": -1.09, "RPBE": -0.21, "ωB97M-V": -1.06}, "agreement": "The slab's 4 methods with dispersion agree on the sign, and span 0.04 eV, or 4% of r²SCAN+rVV10's value. RPBE, without dispersion, has the same sign as r²SCAN+rVV10."}, {"quantity": "desorption energy of what leaves", "definition": "The energy of the products apart less that of the path's end. It includes the surface's relaxation afterwards, and no barrier to it was searched for.", "eV": {"r²SCAN+rVV10": 1.05, "HSE06-D3(BJ)": 0.98, "rev-vdW-DF2": 0.85, "RPBE": 0.04, "ωB97M-V": 1.03}, "agreement": "The slab's 4 methods with dispersion agree on the sign, and span 0.20 eV, or 19% of r²SCAN+rVV10's value. RPBE, without dispersion, has the same sign as r²SCAN+rVV10."}], "rate_constants": {"about": "log₁₀ of rates in s⁻¹ over one saddle at one site, by harmonic transition-state theory. Each takes its method's energies, and r²SCAN+rVV10's quantum vibrations of the atoms that the zero-point terms cover, with those under 50 cm⁻¹ raised to that. The spread is that of the methods with dispersion. It isn't the whole error, since tunnelling, other paths, anharmonic motion and the other atoms' entropy are left out. None is given where a barrier is too low for the theory, or from a molecule that the method binds by under 3kT. They haven't been checked against measurements, and aren't rates of growth or etching.", "tables": [{"of": "From the path's start over saddle 2. The molecule can desorb instead, so this doesn't rank gases by how readily they react. Another stretch of the step rises by more than this barrier, so the whole step can be slower.", "rates": [{"celsius": 150, "log10_per_second": {"r²SCAN+rVV10": 2.3, "HSE06-D3(BJ)": 2.2, "rev-vdW-DF2": 3.8, "RPBE": null, "ωB97M-V": 2.1}, "spread_in_decades": 1.7}, {"celsius": 250, "log10_per_second": {"r²SCAN+rVV10": 4.3, "HSE06-D3(BJ)": 4.2, "rev-vdW-DF2": 5.5, "RPBE": null, "ωB97M-V": 4.1}, "spread_in_decades": 1.4}, {"celsius": 350, "log10_per_second": {"r²SCAN+rVV10": 5.6, "HSE06-D3(BJ)": 5.5, "rev-vdW-DF2": 6.6, "RPBE": null, "ωB97M-V": 5.5}, "spread_in_decades": 1.1}]}, {"of": "Backwards from the path's end over saddle 2. The molecule can desorb instead, so this doesn't rank gases by how readily they react.", "rates": [{"celsius": 150, "log10_per_second": {"r²SCAN+rVV10": -5.7, "HSE06-D3(BJ)": -6.2, "rev-vdW-DF2": -6.0, "RPBE": null, "ωB97M-V": -6.3}, "spread_in_decades": 0.6}, {"celsius": 250, "log10_per_second": {"r²SCAN+rVV10": -2.3, "HSE06-D3(BJ)": -2.7, "rev-vdW-DF2": -2.6, "RPBE": null, "ωB97M-V": -2.8}, "spread_in_decades": 0.5}, {"celsius": 350, "log10_per_second": {"r²SCAN+rVV10": 0.0, "HSE06-D3(BJ)": -0.4, "rev-vdW-DF2": -0.2, "RPBE": null, "ωB97M-V": -0.5}, "spread_in_decades": 0.5}]}]}, "states": {"about": "All of these are r²SCAN+rVV10's, unless a key names another method. An atom's number is its place in the cell, and a bonded neighbour is any atom within about 1.3 times the sum of the covalent radii, which at a saddle can be a mere contact. Energies count from the surface before the step, with any arriving gas far away. An imaginary wavenumber is from DFT's curvature along a direction that the optimiser's model gave, so its size is a lower limit. Stiff vibrations are the harmonic ones above 1300 cm⁻¹, of the atoms around the reacting bonds alone. A slab's gap and edges are those of the whole thin slab at its k-points, surface states and underside included, so they aren't the material's own. Where a molecule has no bound empty level, its LUMO is a state of its box. The dipole is the whole cell's, and is positive where its positive end is on top.", "in_order": [{"state": "the surface before the step", "is": "a minimum", "lengths_Å": {"F91–In22": 2.13, "F91–In24": 2.12}, "bonded_neighbours_Å": {"In22": "F41 2.08, F42 2.08, F74 2.09, F86 2.09, F88 2.10, F91 2.13", "In24": "F70 2.06, F61 2.08, F86 2.10, F84 2.10, F77 2.10, F91 2.12", "F91": "In24 2.12, In22 2.13"}, "bader_charges_e": {"In22": 2.23, "In24": 2.23, "F91": -0.73}, "gap_eV": {"r²SCAN+rVV10": 4.74, "HSE06-D3(BJ)": 6.19}, "band_edges_from_the_vacuum_eV": {"r²SCAN+rVV10": {"highest_filled": -9.61, "lowest_empty": -4.86}, "HSE06-D3(BJ)": {"highest_filled": -10.72, "lowest_empty": -4.54}}, "dipole_e_Å": -0.01}, {"state": "the arriving gas", "is": "a molecule of SiC₄H₁₂", "lengths_Å": {"Si97–C98": 1.87}, "stiff_vibrations_per_cm": [1454, 1456, 3019, 3096, 3097], "bonded_neighbours_Å": {"Si97": "C106 1.87, C110 1.87, C98 1.87, C102 1.87", "C98": "H99 1.09, H101 1.09, H100 1.09, Si97 1.87"}, "bader_charges_e": {"Si97": 2.94, "C98": -0.72}, "homo_lumo_gap_eV": {"r²SCAN+rVV10": 7.08, "HSE06-D3(BJ)": 7.36}}, {"state": "the path's start", "is": "a minimum", "energy_eV": -0.44, "lengths_Å": {"C98–In22": 4.39, "Si97–F91": 4.19, "Si97–C98": 1.88, "F91–In22": 2.13, "F91–In24": 2.13}, "stiff_vibrations_per_cm": [1451, 1461, 3004, 3085, 3117], "bonded_neighbours_Å": {"In22": "F42 2.07, F41 2.08, F74 2.08, F86 2.08, F88 2.09, F91 2.13", "In24": "F70 2.06, F61 2.07, F84 2.09, F86 2.09, F77 2.10, F91 2.13", "F91": "In24 2.13, In22 2.13", "Si97": "C110 1.87, C106 1.87, C102 1.87, C98 1.88", "C98": "H100 1.09, H101 1.09, H99 1.10, Si97 1.88"}, "bader_charges_e": {"In22": 2.23, "In24": 2.23, "F91": -0.74, "Si97": 2.94, "C98": -0.72, "sum over the atoms from the gas": 0.06}, "gap_eV": {"r²SCAN+rVV10": 2.86, "HSE06-D3(BJ)": 3.79}, "dipole_e_Å": 0.22}, {"state": "saddle 1", "is": "a saddle", "energy_eV": -0.18, "lengths_Å": {"C98–In22": 2.6, "Si97–F91": 3.59, "Si97–C98": 1.92, "F91–In22": 2.81, "F91–In24": 2.0}, "angles_deg": {"Si97–C98–In22": 158, "F91–In22–C98": 63, "C98–Si97–F91": 51, "In22–F91–Si97": 87, "In24–F91–Si97": 128}, "imaginary_wavenumber_per_cm": 63, "stiff_vibrations_per_cm": [1425, 1456, 2969, 3080, 3138], "bonded_neighbours_Å": {"In22": "F86 2.05, F41 2.08, F74 2.09, F42 2.10, F88 2.10, C98 2.60", "In24": "F91 2.00, F70 2.05, F61 2.07, F86 2.11, F84 2.12, F77 2.17", "F91": "In24 2.00", "Si97": "C110 1.86, C102 1.87, C106 1.87, C98 1.92", "C98": "H99 1.09, H100 1.10, H101 1.10, Si97 1.92, In22 2.60"}, "bader_charges_e": {"In22": 2.18, "In24": 2.22, "F91": -0.76, "Si97": 2.93, "C98": -0.75}, "gap_eV": {"r²SCAN+rVV10": 3.3, "HSE06-D3(BJ)": 4.24}, "dipole_e_Å": 0.4}, {"state": "intermediate 1", "is": "a minimum", "energy_eV": -0.29, "lengths_Å": {"C98–In22": 2.46, "Si97–F91": 3.4, "Si97–C98": 1.92, "F91–In22": 3.73, "F91–In24": 1.98}}, {"state": "saddle 2", "is": "a saddle", "energy_eV": 0.43, "lengths_Å": {"C98–In22": 2.23, "Si97–F91": 1.99, "Si97–C98": 2.3, "F91–In22": 3.71, "F91–In24": 2.07}, "angles_deg": {"Si97–C98–In22": 148, "F91–In22–C98": 43, "C98–Si97–F91": 74, "In22–F91–Si97": 95, "In24–F91–Si97": 145}, "imaginary_wavenumber_per_cm": 179, "stiff_vibrations_per_cm": [1378, 1437, 3018, 3177, 3230], "bonded_neighbours_Å": {"In22": "F42 2.08, F41 2.11, F86 2.12, F88 2.15, F74 2.19, C98 2.23", "In24": "F70 2.04, F86 2.05, F61 2.06, F91 2.07, F84 2.10, F77 2.16", "F91": "Si97 1.99, In24 2.07", "Si97": "C102 1.86, C110 1.87, C106 1.89, C98 2.30, F91 1.99", "C98": "H100 1.08, H101 1.09, H99 1.09, In22 2.23, Si97 2.30"}, "bader_charges_e": {"In22": 2.03, "In24": 2.24, "F91": -0.82, "Si97": 2.9, "C98": -0.59}, "gap_eV": {"r²SCAN+rVV10": 2.5, "HSE06-D3(BJ)": 3.37}, "dipole_e_Å": 0.43}, {"state": "the path's end", "is": "a minimum", "energy_eV": -1.05, "lengths_Å": {"C98–In22": 2.15, "Si97–F91": 1.68, "Si97–C98": 4.0, "F91–In22": 3.93, "F91–In24": 2.22}, "stiff_vibrations_per_cm": [1452, 1456, 3046, 3147, 3167], "bonded_neighbours_Å": {"In22": "F42 2.11, F41 2.14, F86 2.16, F88 2.19, F74 2.24, C98 2.15", "In24": "F86 2.01, F70 2.03, F61 2.04, F84 2.10, F77 2.12, F91 2.22", "F91": "Si97 1.68, In24 2.22", "Si97": "F91 1.68, C110 1.84, C102 1.85, C106 1.85", "C98": "H101 1.09, H99 1.09, H100 1.09, In22 2.15"}, "bader_charges_e": {"In22": 1.92, "In24": 2.23, "F91": -0.86, "Si97": 3.04, "C98": -0.35}, "gap_eV": {"r²SCAN+rVV10": 2.53, "HSE06-D3(BJ)": 3.41}, "dipole_e_Å": 0.62}, {"state": "the surface after the step", "is": "a minimum", "lengths_Å": {"C98–In22": 2.14}, "stiff_vibrations_per_cm": [1448, 1456, 3044, 3132, 3159], "bonded_neighbours_Å": {"In22": "F42 2.11, F41 2.13, F88 2.19, F86 2.20, F74 2.23, C98 2.14", "In24": "F86 2.00, F70 2.01, F61 2.02, F84 2.08, F77 2.09", "C98": "H99 1.09, H100 1.09, H101 1.09, In22 2.14"}, "bader_charges_e": {"In22": 1.91, "In24": 2.2, "C98": -0.35}, "gap_eV": {"r²SCAN+rVV10": 2.49, "HSE06-D3(BJ)": 3.37}, "band_edges_from_the_vacuum_eV": {"r²SCAN+rVV10": {"highest_filled": -7.2, "lowest_empty": -4.71}, "HSE06-D3(BJ)": {"highest_filled": -7.77, "lowest_empty": -4.4}}, "dipole_e_Å": 0.07}, {"state": "the leaving gas", "is": "a molecule of SiC₃H₉F", "lengths_Å": {"Si97–F91": 1.61}, "bonded_neighbours_Å": {"F91": "Si97 1.61", "Si97": "F91 1.61, C106 1.86, C110 1.86, C102 1.86"}, "bader_charges_e": {"F91": -0.88, "Si97": 3.06}, "homo_lumo_gap_eV": {"r²SCAN+rVV10": 7.31, "HSE06-D3(BJ)": 7.63}}]}, "structures": {"about": "Positions in Å of the reacting groups and the atoms that hold them, with the vacuum along +z. The minima and saddles are r²SCAN+rVV10's. The slab is periodic in its plane, so two bonded atoms may be printed a cell apart.", "the path's start": "In22 2.02 -0.09 14.90; In24 4.36 -2.52 14.87; F41 0.45 1.06 15.65; F42 1.39 0.65 13.06; F61 4.43 -3.38 12.98; F70 5.62 -4.02 15.49; F74 3.32 1.37 15.64; F77 2.76 -3.75 15.44; F84 6.18 -1.49 14.86; F86 3.45 -1.02 13.71; F88 0.49 -1.51 14.77; F91 3.20 -1.30 16.19; Si97 0.83 -2.99 19.21; C98 -0.31 -2.35 17.85; H99 -1.05 -3.11 17.60; H100 -0.84 -1.44 18.14; H101 0.32 -2.13 16.99; C102 1.73 -4.50 18.57; H103 1.04 -5.27 18.21; H104 2.41 -4.22 17.75; H105 2.35 -4.95 19.35; C106 -0.20 -3.44 20.70; H107 -0.74 -2.58 21.08; H108 -0.93 -4.21 20.46; H109 0.43 -3.83 21.51; C110 2.06 -1.65 19.63; H111 2.64 -1.36 18.75; H112 1.56 -0.76 20.01; H113 2.76 -1.99 20.39", "saddle 1": "In22 1.92 -0.12 15.00; In24 4.51 -2.56 14.88; F41 0.31 1.07 15.56; F42 1.46 0.65 13.10; F61 4.48 -3.39 12.99; F70 5.67 -4.14 15.49; F74 3.29 1.32 15.63; F77 2.72 -3.65 15.44; F84 6.40 -1.61 14.65; F86 3.31 -1.14 13.89; F88 0.40 -1.52 14.56; F91 4.00 -1.37 16.41; Si97 1.60 -2.01 19.00; C98 1.37 -1.03 17.37; H99 0.31 -0.83 17.18; H100 1.95 -0.11 17.49; H101 1.80 -1.75 16.66; C102 1.47 -3.83 18.58; H103 0.54 -4.06 18.07; H104 2.30 -4.12 17.94; H105 1.52 -4.44 19.49; C106 0.24 -1.49 20.17; H107 0.27 -0.42 20.37; H108 -0.74 -1.73 19.75; H109 0.34 -2.01 21.12; C110 3.29 -1.61 19.67; H111 4.05 -1.80 18.92; H112 3.36 -0.56 19.96; H113 3.51 -2.21 20.56", "saddle 2": "In22 1.84 -0.09 15.09; In24 4.56 -2.65 14.88; F41 0.12 1.02 15.60; F42 1.49 0.59 13.15; F61 4.43 -3.39 12.97; F70 5.67 -4.27 15.41; F74 3.27 1.48 15.61; F77 2.71 -3.61 15.43; F84 6.41 -1.67 14.66; F86 3.51 -1.03 14.19; F88 0.34 -1.55 14.59; F91 4.52 -1.96 16.84; Si97 3.55 -2.05 18.57; C98 2.15 -0.94 17.12; H99 2.20 -1.97 16.78; H100 1.30 -0.67 17.73; H101 3.05 -0.34 17.27; C102 3.61 -3.91 18.46; H103 2.64 -4.30 18.14; H104 4.38 -4.30 17.80; H105 3.78 -4.30 19.47; C106 2.23 -1.76 19.89; H107 2.06 -0.70 20.09; H108 1.27 -2.22 19.63; H109 2.58 -2.22 20.82; C110 5.03 -1.12 19.23; H111 5.97 -1.56 18.89; H112 5.02 -0.08 18.87; H113 5.01 -1.09 20.32", "the path's end": "In22 1.82 -0.13 15.19; In24 4.56 -2.68 14.82; F41 0.04 1.01 15.53; F42 1.55 0.54 13.21; F61 4.43 -3.43 12.93; F70 5.71 -4.25 15.42; F74 3.28 1.52 15.62; F77 2.77 -3.62 15.47; F84 6.40 -1.68 14.74; F86 3.58 -1.01 14.29; F88 0.34 -1.57 14.48; F91 4.70 -2.12 16.97; Si97 5.12 -2.87 18.41; C98 1.88 -0.86 17.20; H99 2.00 -1.94 17.21; H100 0.93 -0.59 17.66; H101 2.70 -0.38 17.73; C102 4.30 -4.53 18.35; H103 3.22 -4.43 18.24; H104 4.69 -5.14 17.53; H105 4.48 -5.07 19.29; C106 4.42 -1.77 19.72; H107 4.80 -0.75 19.61; H108 3.33 -1.74 19.68; H109 4.72 -2.13 20.70; C110 6.96 -2.92 18.40; H111 7.35 -3.38 17.49; H112 7.38 -1.92 18.47; H113 7.33 -3.49 19.26"}, "notes_on_the_results": {"doubts": ["Another proposed path, which might be lower, came to nothing in DFT. The path has a hump, at which no saddle was found."]}, "run_times": ["search for a molecule's low forms with the learned potential OrbMol-v2, 2 runs (14 to 17 atoms): 22 to 34 s each on 8 vCPUs (AMD EPYC).", "search for the step's paths with the learned potential PET-MAD and D3(BJ) (113 atoms): 4,099 s on 16 vCPUs (AMD EPYC).", "r²SCAN+rVV10 relaxation, with the learned potential PET-MAD choosing the steps, 11 runs (96 to 113 atoms): 27 to 123 s each on 16 vCPUs (AMD EPYC, Intel Xeon).", "r²SCAN+rVV10 single point, with a search for lower electronic states, 16 runs (96 to 113 atoms): 42 to 76 s each on 16 vCPUs (AMD EPYC, Intel Xeon).", "r²SCAN+rVV10 relaxation of a molecule in the DFT code, with the learned potential PET-MAD choosing the steps, 3 runs (14 to 17 atoms): 24 to 30 s each on 8 vCPUs (AMD EPYC).", "r²SCAN+rVV10 single point of a molecule in the DFT code, with a search for lower electronic states, 5 runs (14 to 17 atoms): 28 to 65 s each on 8 vCPUs (AMD EPYC).", "r²SCAN+rVV10 search for saddles and their ends in the DFT code, with the learned potential PET-MAD choosing the steps (113 atoms): 4,435 s on 16 vCPUs (AMD EPYC).", "rev-vdW-DF2 single point of a molecule in the DFT code, with a search for lower electronic states, 4 runs (14 to 17 atoms): 20 to 46 s each on 8 vCPUs (AMD EPYC, Intel Xeon).", "RPBE single point of a molecule in the DFT code, with a search for lower electronic states, 4 runs (14 to 17 atoms): 11 to 24 s each on 8 vCPUs (AMD EPYC).", "HSE06-D3(BJ) single point of a molecule in the DFT code, with a search for lower electronic states, 3 runs (14 to 17 atoms): 30 to 47 s each on 8 vCPUs (AMD EPYC).", "ωB97M-V single point of a molecule in the DFT code, with a search for lower electronic states, 2 runs (14 to 17 atoms): 81 to 100 s each on 8 vCPUs (AMD EPYC).", "rev-vdW-DF2 single point, with a search for lower electronic states, 3 runs (96 to 99 atoms): 25 to 50 s each on 16 vCPUs (AMD EPYC).", "RPBE single point, with a search for lower electronic states, 3 runs (96 to 99 atoms): 19 to 26 s each on 16 vCPUs (AMD EPYC).", "HSE06-D3(BJ) single point, with a search for lower electronic states, 3 runs (96 to 99 atoms): 14 to 16 s each on one H200.", "ωB97M-V single point, with a search for lower electronic states, 3 runs (96 to 99 atoms): 20 to 29 s each on one H200.", "rev-vdW-DF2 single points on 5 structures in the DFT code, with a search for lower electronic states (113 atoms): 180 s on 16 vCPUs (AMD EPYC).", "RPBE single points on 5 structures in the DFT code, with a search for lower electronic states (113 atoms): 124 s on 16 vCPUs (AMD EPYC).", "HSE06-D3(BJ) single points on 5 structures in the DFT code, with a search for lower electronic states (113 atoms): 70 s on one H200.", "ωB97M-V single points on 5 structures in the DFT code, with a search for lower electronic states (113 atoms): 144 s on one H200.", "r²SCAN+rVV10 force constants by finite differences in the DFT code, 6 runs (96 to 113 atoms): 379 to 1,051 s each on 16 vCPUs (AMD EPYC).", "r²SCAN+rVV10 force constants by finite differences in the DFT code, 2 runs (14 to 17 atoms): 214 to 235 s each on 8 vCPUs (AMD EPYC, Intel Xeon).", "search for bound states with the learned potential PET-MAD and D3(BJ) (113 atoms): 361 s on 16 vCPUs (AMD EPYC).", "search for low forms with the learned potential PET-MAD and D3(BJ) (99 atoms): 863 s on 16 vCPUs (AMD EPYC).", "r²SCAN+rVV10 relaxation of a molecule in the DFT code, with the learned potential OrbMol-v2 choosing the steps, 2 runs (14 to 17 atoms): 19 to 21 s each on 16 vCPUs (AMD EPYC).", "HSE06-D3(BJ) single point of a molecule in the DFT code, with a search for lower electronic states (17 atoms): 10 s on one H200.", "ωB97M-V single point of a molecule in the DFT code, with a search for lower electronic states, 2 runs (14 to 17 atoms): 18 s each on one H200.", "a run of the DFT code that needed more memory (14 atoms): 55 s on 8 vCPUs (AMD EPYC)."]}